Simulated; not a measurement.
{"property": "capture of carriers at a defect's level", "host": "β-Ga₂O₃", "formula": "Ga2O3", "space_group": "C2/m", "defect": "an interstitial H next to an interstitial O", "symbol": "H_i–O_i", "level": "(+2/+1)", "series": ["Capture at the levels of H_i–O_i in β-Ga₂O₃", "Capture at the (+2/+1) level of H_i in β-Ga₂O₃, alone and with a neighbouring defect", "Capture at the (+2/+1) level of O_i in β-Ga₂O₃, alone and with a neighbouring defect"], "method": "Every value is calculated by DFT, and not measured, in our plane-wave PAW DFT code. Each is under its method's name: the screened hybrid HSE06; DD-r²SCAN, which is r²SCAN with a share of 1/ε∞ = 0.265 of unscreened exact exchange; the middle-range hybrid HISS; or plain r²SCAN, whose gap is too narrow. The cell has 170 sites, on r²SCAN's lattice, with one mean-value k-point and smooth cutoffs centred on 510 eV (HSE06 and HISS) and 540 eV (DD-r²SCAN and r²SCAN). Each charge's start came from a search of many sites, shapes and spins in r²SCAN and HSE06, on an earlier build. HSE06 relaxed those starts. To find two states that a downhill path joins, one charge's structure is then given the other charge and relaxed. Each method relaxed both states at those spins, and followed each along the line through the minima, with closed shells kept unpolarised. Lower electronic states were searched for at both minima's structures, and not at the other points. The points take a looser SCF tolerance than the default, which moved a test's energy by under 0.2 meV. Where the carrier leaves its orbital on the defect, the difference of the two curves is extended as a straight line. Levels have Kumagai and Oba's correction (Phys. Rev. B 89, 195205), and count from that method's own band edges. The ions beyond the cell are added, as a second vibration that a point charge displaces, to the relaxation energies, Huang–Rhys factors, light, barriers and cross-sections. Cross-sections follow Alkauskas, Yan and Van de Walle (Phys. Rev. B 90, 075202), on each method's anharmonic curves. All take HSE06's electron–phonon coupling with the bands within 26 meV of the edge, uncorrected for the cell's charge, and a point charge's Sommerfeld factor at HSE06's harmonic mean mass. That analysis is by our own code. There is no spin–orbit coupling, dispersion term, vibrational entropy or narrowing of the gap by vibrations.", "lab_check": {"result": "This kind missed most of the marks that were set before it was compared with measurements. Only its levels passed. The figures are HSE06's, mostly for Si, Ge and GaN, and no gate oxide or silicon nitride was checked.", "levels": "Passed in HSE06 and DD-r²SCAN, and missed in the other two. 55 of 57 were found, and missed by 0.13 eV on average (10% of the gap), and by up to 0.67. DD-r²SCAN's missed by 0.13, HISS's by 0.18 and r²SCAN's by 0.28. Differences within a host missed by 0.14 eV, which is 90% of their mean size, though those over 0.2 eV had the right sign in 93% of pairs. The only three in oxides (Ga₂O₃ and ZnO) were all about 0.4 eV too shallow (34 to 71% of their depth). HSE06's gaps of GaN and AlN are 8% too narrow, and the other hybrids' 5 to 16% too wide. Oxides' gaps may be further off.", "relaxation_energies": "Missed. 20 were too large by 0.17 eV on average (53% of the measured mean), as an offset and not a factor, and the other hybrids' were larger still. In GaN about 0.07 eV of that comes from how the measured ones are defined. Changes within a host were good to 28%, and those over 0.1 eV had the right sign in 96% of pairs. Ten phonon energies were 37% too low, largely as they leave out the ions beyond the cell.", "light": "Missed. All 16 energies were too low, by 0.45 eV on average (17%; DD-r²SCAN's missed by 12% and HISS's by 11%) and by up to 1.3 in ZnO, though changes over 0.2 eV within a host all had the right sign. Ten widths in GaN were within 11% on average, but their order was unreliable.", "cross_sections": "Missed badly. 30 of 44 got a value. The 16 that release under three times their relaxation energy were off by a median factor of 10, and by up to 10⁵. The other 14 were off by a median factor of about 6,000, and by up to 10¹⁰ or more, nearly all too low, as were all 7 at attractive centres.", "barriers": "Missed. The cross-sections' own had a value for only 11, which missed by 0.02 eV on average, or as much as their size. Of the 16 classical barriers on the curves, 8 were under 0.1 eV, and the rest were 0.12 to 2.3 eV. So a high barrier or a small cross-section here doesn't show that the real capture is slow."}, "known_error": "A random sample, of 69 levels of 25 defects, was repeated in HSE06 in a cell about twice as large, at one k-point. In gaps over 2 eV the levels moved by 0.3% of the gap on average, the relaxation energies by 1.5% of their mean and the barriers by 5% of theirs. In narrower gaps those were 1.3%, 7% and 27%, the last mostly in a few cases. Cross-sections typically moved under twofold, but at worst by over 10⁵ (in Ge). By the later, fuller set of those repeats, about one in nine distances between the minima, and one in seven Huang–Rhys factors, moved by 10% or more. Searching 26 crossings in all coordinates changed their barriers by about 20% of their mean, and lowered 5 by over 0.1 eV. In a small cell, VASP's HSE06 repeated 172 sums of the two relaxation energies to 0.3% of their mean in the wider gaps, and to 0.5% in the narrower. In one more it ended in another electronic state, and was 55% higher. A barrier that rests on an extended curve is rough. Searching 61 defects again, with three times the random moves, found a lower state at 7 of their 183 stable charges (4%).", "definitions": "Q is the mass-weighted distance along the straight line from the higher charge's minimum (x = 0) to the lower's (x = 1). A charge's relaxation energy is its energy at the other's structure above its own minimum. Its phonon energy is from the cell's curvature along Q about that minimum, and its Huang–Rhys factor counts the phonons in its relaxation. A barrier on the curves is the least classical energy at which the two states meet, with the carrier at its band's edge. Tunnelling or a crossing off the line can make a real activation energy far lower, and a repulsive centre's field adds to it. Marcus's is (released − λ)²/4λ, for the mean relaxation energy λ, where the two are within twofold. A capture is inverted if it releases more than the final charge's relaxation energy. Light's energies are vertical ones, between the level and that band's edge. They're given where they lie in the gap and both charges keep the carrier on the defect, and don't show that it glows. A width is at half height, for a Gaussian. It takes one vibration along the line for all those in the cell, and so is narrower than they would give wherever soft and stiff ones both take part. A cross-section is for direct capture by many phonons alone, into one final structure, and is the coefficient over √(3kT/m), with the density-of-states mass. It leaves out capture through excited or hydrogen-like states, other vibrations, Auger capture and light, so a real one can be far larger. The carrier is taken to be in its band, though many oxides trap holes by themselves. A host's atom between the sites, with an empty site beside it, has sometimes just swung aside by about 1 Å, with its bonds whole. A small v is a vacancy.", "notes_with_values_in_HSE06_unless_they_name_another_method": ["In this host HSE06 traps a hole with no defect, about 0.24 eV from its band's edge. So a defect binds one only by as much as its level is deeper than that.", "Some of these results are doubtful; see the notes after them."], "band_gap_eV": {"HSE06": 4.21, "DD-r²SCAN": 5.54, "HISS": 5.39, "r²SCAN": 3.02}, "level_above_valence_band_eV": {"HSE06": 0.88, "DD-r²SCAN": 1.54, "HISS": 1.41, "r²SCAN": 0.06}, "distance_between_the_minima_u½Å": {"HSE06": 3.17, "DD-r²SCAN": 3.08, "HISS": 3.08, "r²SCAN": 3.0}, "longest_move_of_an_atom_Å": {"HSE06": 0.3, "DD-r²SCAN": 0.29, "HISS": 0.28, "r²SCAN": 0.32}, "part_of_each_relaxation_energy_from_ions_beyond_the_cell_eV": 0.3, "states": [{"charge": 2, "net_spin_μB": 1, "structure_in_HSE06": "One H lies between the sites, with 1 O at 0.97 Å. One O lies 0.78 Å from a 3-fold site of O, with 1 O at 1.29 Å, 1 H at 1.67 Å and 1 Ga at 2.00 Å. Those two atoms are 1.67 Å apart. Of the host's other atoms, these have drawn apart: Ga–O from 1.94 to 2.88 Å.", "relaxation_is_a_rough_one_from_an_extended_curve_in": "HSE06 and r²SCAN", "relaxation_energy_eV": {"HSE06": 1.47, "DD-r²SCAN": 1.57, "HISS": 1.65, "r²SCAN": 1.1}, "phonon_energy_meV": {"HSE06": 29, "DD-r²SCAN": 31, "HISS": 32, "r²SCAN": 26}, "Huang_Rhys_factor": {"HSE06": 44.0, "DD-r²SCAN": 45.0, "HISS": 46.0, "r²SCAN": 34.0}}, {"charge": 1, "net_spin_μB": 0, "structure_in_HSE06": "One H lies between the sites, with 1 O at 1.00 Å. One O lies 0.86 Å from a 3-fold site of O, with 1 O at 1.40 Å, 1 H at 1.50 Å and 1 Ga at 1.91 Å. Those two atoms are 1.50 Å apart. Of the host's other atoms, these have drawn apart: Ga–O from 1.94 to 2.74 Å.", "relaxation_energy_eV": {"HSE06": 1.78, "DD-r²SCAN": 1.85, "HISS": 1.89, "r²SCAN": 1.54}, "phonon_energy_meV": {"HSE06": 39, "DD-r²SCAN": 41, "HISS": 41, "r²SCAN": 39}, "Huang_Rhys_factor": {"HSE06": 41.0, "DD-r²SCAN": 42.0, "HISS": 42.0, "r²SCAN": 36.0}}], "electron_capture": {"reaction": "H_i–O_i(+2) + e⁻ → H_i–O_i(+1)", "centre": "attractive", "energy_released_eV": {"HSE06": 3.33, "DD-r²SCAN": 4.01, "HISS": 3.98, "r²SCAN": 2.96}, "Marcus's_barrier_eV": {"HSE06": 0.45, "DD-r²SCAN": 0.77, "HISS": 0.69, "r²SCAN": 0.51}, "emitted_light_eV": {"HSE06": 1.55, "DD-r²SCAN": 2.15, "HISS": 2.1, "r²SCAN": 1.42}, "its_width_at_0_K_eV": {"HSE06": 0.62, "DD-r²SCAN": 0.65, "HISS": 0.66, "r²SCAN": 0.59}, "doubts_on_the_cross_section": "An attractive centre often captures much faster through its hydrogen-like states.", "direct_multiphonon_cross_section_at_300_K_cm²": {"HSE06": 2.4e-19, "DD-r²SCAN": 1.8e-22, "HISS": 6.1e-22, "r²SCAN": 2.5e-19}, "its_range_among_the_hybrids_in_decades": 3.1, "in_HSE06": {"coupling_eV_per_u½Å": 0.011, "coupling_taken_at": "H_i–O_i(+2)", "Sommerfeld_factor_at_300_K": 15.0, "coefficient_at_300_K_cm³_per_s": 5.3e-12, "cross_section_cm²": {"150 K": 2.1e-20, "450 K": 1.5e-18}, "its_activation_energy_near_300_K_eV": 0.12}}, "hole_capture": {"reaction": "H_i–O_i(+1) + h⁺ → H_i–O_i(+2)", "centre": "repulsive", "energy_released_eV": {"HSE06": 0.88, "DD-r²SCAN": 1.54, "HISS": 1.41, "r²SCAN": 0.06}, "barrier_rests_on_an_extended_curve_in": "HSE06 and r²SCAN", "barrier_on_the_curves_eV": {"HSE06": 0.07, "DD-r²SCAN": 0.0, "HISS": 0.01}, "Marcus's_barrier_eV": {"HSE06": 0.09, "DD-r²SCAN": 0.0, "HISS": 0.02, "r²SCAN": 0.3}, "absorbed_light_that_frees_the_carrier_eV": {"HSE06": 2.66, "DD-r²SCAN": 3.39, "HISS": 3.29, "r²SCAN": 1.6}, "doubts_on_the_cross_section": "The coupling along the line is very weak, as it is where symmetry forbids it, so other vibrations, or a band just past the edge, may carry the capture. A point charge overstates the repulsion of so heavy or weakly screened a carrier.", "direct_multiphonon_cross_section_at_300_K_cm²": {"HSE06": 6.1e-23, "DD-r²SCAN": 7.4e-22, "HISS": 4.7e-22, "r²SCAN": "under 1e-24"}, "its_range_among_the_hybrids_in_decades": 1.1, "in_HSE06": {"coupling_eV_per_u½Å": 0.0012, "coupling_taken_at": "H_i–O_i(+2)", "Sommerfeld_factor_at_300_K": 1.4e-05, "coefficient_at_300_K_cm³_per_s": 3.7e-16, "cross_section_cm²": {"150 K": 1.1e-24, "450 K": 4.5e-22}, "its_activation_energy_near_300_K_eV": 0.14}}, "agreement_between_methods": {"the_level_lies": {"in the gap's lower half": "HSE06, DD-r²SCAN, HISS and r²SCAN"}, "the_lower_barrier_on_the_curves_is": {"the hole's": "HSE06, DD-r²SCAN, HISS and r²SCAN"}, "the_electron's_capture_is": {"inverted": "HSE06, DD-r²SCAN, HISS and r²SCAN"}, "the_hole's_capture_is": {"not inverted": "HSE06, DD-r²SCAN, HISS and r²SCAN"}, "range_of_λ_among_the_hybrids_as_percent_of_its_mean": 8}, "atoms_in_HSE06": {"orbital_that_takes_the_carrier": "By Löwdin's projections at x = 0.5 and one k-point, which can make like atoms differ, it has 43% on O1 (mostly p) and 40% on O3 (mostly p), and 1% on the half of the atoms that is furthest from the defect.", "bonds_and_near_distances_that_change_most_Å_from_+2_to_+1": ["Ga4–O3 2.108 → 1.869", "H1–O1 1.671 → 1.504", "Ga5–O3 2.091 → 1.954", "O1–O3 1.288 → 1.403", "Ga1–O1 2.002 → 1.906", "O5–Ga6 2.047 → 1.977"], "columns": "atom | place at x = 0, in Å from the defect's middle | move to x = 1, in Å | moments at x = 0 and 1, in μB | Bader charges likewise", "nearest_atoms": ["H1 | 0.60 0.37 -0.45 | 0.03 -0.14 0.11 | 0.00 0.00 | 0.62 0.64", "O1 | -0.60 -0.37 0.45 | 0.25 -0.04 0.16 | 0.45 0.00 | -0.41 -0.72", "O2 | 1.56 0.47 -0.51 | 0.01 0.01 -0.02 | 0.01 0.00 | -1.30 -1.33", "O3 | -0.94 -1.59 0.23 | -0.12 0.02 0.06 | 0.44 0.00 | -0.40 -0.73", "Ga1 | -1.34 0.64 2.01 | 0.06 -0.02 -0.09 | 0.01 0.00 | 2.05 2.05", "Ga2 | 2.08 0.48 1.37 | -0.02 -0.01 -0.01 | 0.00 0.00 | 1.98 1.98", "O4 | -0.94 2.04 0.68 | 0.03 0.05 -0.01 | 0.01 0.00 | -1.33 -1.34", "Ga3 | 1.95 -1.14 -1.87 | -0.02 0.01 0.01 | 0.00 0.00 | 2.06 2.05", "Ga4 | -1.62 -1.15 -1.71 | 0.06 -0.01 0.26 | 0.01 0.00 | 1.98 1.99", "O5 | 0.64 0.51 2.54 | 0.06 0.05 0.07 | 0.01 0.00 | -1.34 -1.34", "Ga5 | -1.32 -2.74 1.94 | 0.02 0.03 -0.07 | 0.01 0.00 | 2.05 2.06", "Ga6 | 0.49 2.00 3.93 | 0.00 0.00 0.02 | 0.00 0.00 | 2.06 2.05"]}, "curves_in_HSE06": {"columns": "x | Q in u½Å | the cell's energy in eV above its own minimum, of H_i–O_i(+2) | of H_i–O_i(+1). Brackets mark a point that the curve leaves out, as one charge's electrons are changing their state there or before it, and a dash one that wasn't obtained.", "points": ["-1.70 | -5.41 | 2.648 | –", "-1.27 | -4.05 | 1.427 | (5.179)", "-0.81 | -2.58 | 0.582 | 3.805", "-0.36 | -1.15 | 0.121 | 2.467", "0.00 | 0.00 | 0.000 | 1.484", "0.25 | 0.79 | 0.065 | 0.894", "0.50 | 1.59 | 0.274 | 0.422", "0.75 | 2.38 | 0.634 | 0.111", "1.00 | 3.17 | (1.107) | 0.000", "1.28 | 4.07 | (1.424) | 0.157", "1.55 | 4.92 | – | 0.612", "1.82 | 5.78 | – | 1.408", "2.11 | 6.68 | – | 2.604"]}, "host_crystal": {"primitive_cell_Å": ["0.0000 3.0398 0.0000", "-1.3888 0.0000 5.6410", "6.1283 -1.5199 0.0022"], "supercell_matrix": [[-2, -2, -1], [-4, 1, 0], [1, -1, -2]], "nearest_image_Å": 12.6, "means_over_directions_in_r²SCAN": {"optical_permittivity": 3.78, "static_permittivity": 11.0, "mean_longitudinal_optical_phonon_meV": 80}, "masses_of_one_band_and_valley_in_HSE06": {"electron": {"density_of_states": 0.27, "harmonic_mean": 0.27}, "hole": {"density_of_states": 3.7, "harmonic_mean": 3.6}}}, "notes_on_the_results": {"notes_with_values_in_HSE06_unless_they_name_another_method": ["In the search for starts this pair at +2 lay above its separated parts at every Fermi level, so there it isn't bound, and would last only while they can't move.", "When the lowest H_i–O_i(+2) was given an electron, it relaxed to a state 0.23 eV above the lowest H_i–O_i(+1)."]}, "run_times": ["HSE06 relaxation and search for lower electronic states in our DFT code, 4 runs (172 atoms): 29 to 45 s each on one H100.", "HSE06 in our DFT code: both charges' relaxations, the points of both curves, and the searches for lower electronic states (172 atoms): 187 s on one H100.", "HSE06 relaxation of the perfect supercell, and band edges in the primitive cell, in our DFT code (170 atoms): 19 s on one H200.", "HSE06 electron–phonon couplings with the band edges in our DFT code (172 atoms): 184 s on one H100.", "DD-r²SCAN in our DFT code: both charges' relaxations, the points of both curves, and the searches for lower electronic states (172 atoms): 249 s on one H100.", "DD-r²SCAN relaxation of the perfect supercell, and band edges in the primitive cell, in our DFT code (170 atoms): 17 s on one H200.", "HISS in our DFT code: both charges' relaxations, the points of both curves, and the searches for lower electronic states (172 atoms): 301 s on one H100.", "HISS relaxation of the perfect supercell, and band edges in the primitive cell, in our DFT code (170 atoms): 51 s on one H200.", "r²SCAN in our DFT code: both charges' relaxations, the points of both curves, and the searches for lower electronic states (172 atoms): 1,042 s on 32 vCPUs (AMD EPYC 9755).", "r²SCAN relaxation of the perfect supercell, and band edges in the primitive cell, in our DFT code (170 atoms): 20 s on 32 vCPUs (AMD EPYC)."]}